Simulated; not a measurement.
{"step": "Al(N(CH3)2)Cl* → Al(N(CH3)2)* + Cl*", "face": "Al₃Ti(110)", "about": "Part of a network of reactions for the thermal atomic layer deposition of Al3Ti on itself. The slab was cut from the crystal at rev-vdW-DF2's lattice (a = 3.833, c = 8.610 Å), and is 8.1 Å thick, with its lowest 57% of atoms held and Al outermost. In rev-vdW-DF2 it had the lowest surface energy of 23 endings of 9 low-index faces that aren't polar, each in its smallest cell, at chemical potentials midway between those of the film's equilibria with its two neighbouring solids. In rev-vdW-DF2's tests of this slab with Cl, CO and an adatom, a finer k-mesh than the energies' moved an energy of adsorption by up to 0.03 eV (1.9%), a wider cell (where the site was the same) by 0.007 eV (0.5%), and more held layers by 0.07 eV (4.5%), where the percentages are of those energies' mean size.", "method": "Plane-wave PAW DFT in our DFT code. rev-vdW-DF2 made the structures and vibrations, from starts that learned potentials proposed, and r²SCAN+rVV10, optB88-vdW and RPBE are single points on those structures. optB88-vdW is close kin to rev-vdW-DF2, so their agreement shows little, and RPBE has no dispersion, so it binds large fragments too weakly. A star marks what is adsorbed. Each fragment is alone in its cell on a clean face, where a film that grows is crowded and rough. Energies are electronic, with no zero-point energy unless they say so. The slab is Al66Ti18, with its lowest 48 atoms held, in a cell of 1.40 nm² by 25 Å, with a dipole correction. Its k-mesh is 2×2 shifted for structures and 3×3 shifted for energies, which are extrapolated from a Gaussian smearing of 0.2 eV. Each energy had a search for lower electronic states. rev-vdW-DF2's also tested for a magnet, and the other methods have spin only where it found one. Wavenumbers are with the slab held still, so by the reduced mass the stretch of a bond to one of its atoms is too low, by up to about half where that atom is much the lighter. Reactants and products are each at their lowest found, and apart, from runs that aren't among those timed here. Atoms count as bonded within 1.22 times the sum of their covalent radii plus 0.1 Å, and hollows of different stacking aren't told apart.", "search": "The learned potential PET-MAD began 18 scans and 40 guesses with the bonds half made, and refined the lowest, which it also tried at 24 other places. Another learned potential climbed from 32 copies of the lowest tops. DFT tried 3 of the lowest paths, and a lower one may exist. Moves between sites and conformers are taken to be faster than the step. One calculator jumped between all these structures, which is the likely cause of any warning on its trajectory's energy.", "known_errors": ["Against 15 barriers of small molecules on Ru, Rh, Ir and NiAl, derived from measurements (three are those of functionals that match molecular beams, one of them RPBE), the mean absolute error was 0.41 eV (46% of the mean size) in rev-vdW-DF2, 0.50 (55%) in r²SCAN+rVV10, 0.35 (39%) in optB88-vdW and 0.16 (18%) in RPBE. On average rev-vdW-DF2 put the 7 from the gas 0.56 eV (77%) too low, the 5 splittings on the surface 0.29 eV (31%) too low and the 3 recombinations 0.28 eV (22%) too high. In rev-vdW-DF2, 29 differences between them of over 0.2 eV (0.87 on average) were 58% off, and 86% had the right sign. So rev-vdW-DF2 missed our pass mark (0.2 eV and 25%, with differences under 50% off and 85% right in sign). RPBE met it. Trends between faces are barely tested. No measured case had a halogen, a precursor or a large ligand, or was on Mo or a silicide.", "In all 26 whole reactions that were checked against tabulated enthalpies (of metal halides, carbonyls and RuO₄), all four methods put the way from the gaseous precursor to the film too far uphill, by a mean 1.6 to 1.9 eV a molecule (47% to 57% of the mean size). Their spread doesn't show this error, and how it's shared among the steps is unknown.", "A random 162 steps were searched again on PET-MAD alone, about three times as hard and from another seed. In rev-vdW-DF2 its top was over 0.1 eV lower (about 14% of a typical barrier) in 24, and that much higher in 11. Only 10 of the lower ones were converged saddles that lead to the products, and those were at most 0.5 eV lower.", "As a test of the program alone, VASP made r²SCAN+rVV10 single points on the same structures for 1099 steps of smaller fragments without spin. Its barriers differed from our DFT code's by a mean 0.004 eV (0.6% of their mean size), and by at most 0.03."], "outcome": "The top is a saddle that was converged on DFT's forces, with a negative curvature along its mode. DFT relaxations from its two sides gave the structures before and after it. Those could stop at 0.05 eV/Å, so either may be a shelf and no true minimum.", "top_above_the_reactants_eV": {"rev-vdW-DF2": 0.84, "r²SCAN+rVV10": 0.97, "optB88-vdW": 0.86, "RPBE": 0.85, "range": "0.13 eV, 15% of their mean size (0.13 eV without RPBE)"}, "reaction_energy_eV": {"rev-vdW-DF2": 0.89, "r²SCAN+rVV10": 0.99, "optB88-vdW": 0.93, "RPBE": 0.9, "range": "0.10 eV, 11% of their mean size (0.10 eV without RPBE)", "signs": "agree"}, "rates": {"about": "By transition-state theory, at kT/h over the highest in free energy of the top and the two sides, with no tunnelling, diffusion or count of equivalent paths. Where two fragments meet, a constant is per site, and is to be multiplied by both coverages. The adsorbate's atoms vibrate harmonically on a rigid slab, with imaginary modes and those under 50 cm⁻¹ raised to that, which understates the entropy of what is loosely bound.", "°C": [200, 300, 400], "forward": {"rev-vdW-DF2_zero_point_change_to_the_top_eV": -0.02, "rev-vdW-DF2_prefactor_over_the_top_at_300_°C_per_s": "3.3e+12", "log10_rate_constant_per_s": {"rev-vdW-DF2": [3.7, 5.3, 6.4], "r²SCAN+rVV10": [2.4, 4.2, 5.4], "optB88-vdW": [3.4, 5.1, 6.3], "RPBE": [3.6, 5.2, 6.3], "range": [1.3, 1.1, 1.0], "range_without_RPBE": [1.3, 1.1, 1.0]}}, "backward": {"rev-vdW-DF2_zero_point_change_to_the_top_eV": 0.0, "rev-vdW-DF2_prefactor_over_the_top_at_300_°C_per_s": "2.8e+12", "log10_rate_constant_per_s": {"rev-vdW-DF2": [13.0, 13.0, 12.9], "r²SCAN+rVV10": [12.6, 12.6, 12.6], "optB88-vdW": [13.0, 13.1, 13.0], "RPBE": [13.0, 12.9, 12.8], "range": [0.4, 0.5, 0.4], "range_without_RPBE": [0.4, 0.5, 0.4]}}}, "in_rev-vdW-DF2": {"apart": {"Al(N(CH3)2)Cl*": "Al to 4 Al and 1 Ti; N to 1 Al", "Al(N(CH3)2)*": "Al to 4 Al and 1 Ti; N to 1 Al", "Cl*": "Cl to 2 Al"}, "along_the_path": {"before": {"eV_against_the_top_on_the_structures_mesh": -0.82, "parting_Al1–Cl11_Å": 2.17, "bonded": "Al to 4 Al and 1 Ti; N to 1 Al"}, "top": {"eV_against_the_top_on_the_structures_mesh": 0.0, "parting_Al1–Cl11_Å": 3.5, "bonded": "Al to 4 Al and 1 Ti; N to 1 Al; Cl to 2 Al"}, "after": {"eV_against_the_top_on_the_structures_mesh": -0.02, "parting_Al1–Cl11_Å": 3.83, "bonded": "Al to 4 Al and 1 Ti; N to 1 Al; Cl to 2 Al"}}, "at_the_top": {"bonds_to_the_slab_Å": {"Al1–Ti(s)": [2.54], "Al1–Al(s)": [2.65, 2.73, 2.99, 3.05], "N6–Al(s)": [2.12], "Cl11–Al(s)": [2.31, 2.79]}, "own_bonds_Å": {"Al1–N6": 1.93, "C2–N6": 1.48, "N6–C7": 1.48}, "bader_charge_e": -1.29, "bader_charges_e": {"Al1": 0.44, "C2": 0.3, "N6": -1.51, "C7": 0.28, "Cl11": -0.85}, "work_function_eV": {"clean": 4.3, "with_it": 3.93}, "d_band_centre_of_the_bonded_atoms_when_clean_eV": 1.23, "largest_move_of_a_slab_atom_Å": 0.23, "wavenumbers_cm-1": "64i 62 80 85 103 168 182 221 228 240 252 260 332 388 525 888 1019 1072 1096 1131 1208 1384 1410 1417 1433 1438 1454 2895 2897 2953 2963 2969 2987", "structure_Å": "Al1 0.00 0.00 1.16; C2 0.05 -2.30 3.01; H3 -0.91 -2.54 2.53; H4 0.58 -3.25 3.20; H5 -0.14 -1.81 3.98; N6 0.86 -1.43 2.13; C7 2.14 -1.11 2.81; H8 2.73 -2.04 2.98; H9 2.74 -0.43 2.19; H10 1.96 -0.63 3.78; Cl11 -2.71 1.97 2.15; Ti(s) -0.42 0.03 -1.34; Al(s) -1.77 -2.07 -0.08; Al(s) 1.00 2.28 0.06; Al(s) 1.06 -2.22 0.17; Al(s) -1.77 2.22 0.07; Al(s) -4.50 2.19 0.02"}}, "notes": ["In rev-vdW-DF2, optB88-vdW, RPBE the top lies below the reactants or the products, so the barrier is only the rise to the higher of those."], "run_times": ["a search for a fragment's poses with the learned potential PET-MAD (95 atoms): 633 s on 16 vCPUs (AMD EPYC).", "a search for a step's saddles with the learned potential PET-MAD (95 atoms): 1,789 s on 16 vCPUs (Intel Xeon).", "rev-vdW-DF2 search for a saddle and its ends in our DFT code, with the learned potential PET-MAD choosing the steps (95 atoms): 551 s on 16 vCPUs (AMD EPYC).", "rev-vdW-DF2 relaxation of a slab in our DFT code (84 atoms): 22 s on 16 vCPUs (AMD EPYC).", "rev-vdW-DF2 single point on a slab in our DFT code, with a search for lower electronic states, 3 runs (84 to 95 atoms): 16 to 370 s each on 16 vCPUs (AMD EPYC).", "r²SCAN+rVV10 single point on a slab in our DFT code, with a search for lower electronic states, 2 runs (84 to 95 atoms): 87 to 384 s each on 16 vCPUs (AMD EPYC, Intel Xeon).", "optB88-vdW single point on a slab in our DFT code, with a search for lower electronic states, 2 runs (84 to 95 atoms): 23 to 45 s each on 16 vCPUs (AMD EPYC).", "RPBE single point on a slab in our DFT code, with a search for lower electronic states, 2 runs (84 to 95 atoms): 21 to 31 s each on 16 vCPUs (AMD EPYC).", "searches for saddles and their ends with a learned potential, and not DFT (95 atoms): 33 s on one shared H100.", "rev-vdW-DF2 force constants of an adsorbate by finite differences in our DFT code, 2 runs (95 atoms): 394 to 427 s each on 16 vCPUs (AMD EPYC)."]}